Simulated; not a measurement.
{"property": "binding energies and charge levels of a defect pair", "host": "SiGe, ordered as zinc blende (the real alloy is random)", "formula": "SiGe", "space_group": "F-43m", "defect": "a vacancy of Ge next to a vacancy of Si", "symbol": "v_Ge–v_Si", "method": "The defects' values and the gaps are calculated by DFT, and not measured. The main ones are the hybrid HSE06's, with r²SCAN's beside them where those were obtained. The program is the DFT code (and for some runs version 0.2.0), a plane-wave PAW code, at 420 eV, with one mean-value k-point in each supercell. In every functional the cell is held at r²SCAN's lattice, and the host's sites and the distances between them are r²SCAN's. At each charge r²SCAN relaxed many starts in the small cell (sites, bonds made or broken, spins and random moves), and the best of those in the main cell. HSE06 then relaxed the best few at the charges that might be stable, with further starts where a carrier might settle on one atom. In the main cell the lowest states' energies add r²SCAN's change from that k-point to a 2×2×2 mesh. Charged cells have Kumagai and Oba's correction (Phys. Rev. B 89, 195205), by our own code, with the static permittivity. Band edges are the perfect crystal's in the same functional, a hybrid's from a coarse mesh plus r²SCAN's change to a fine one, and they aren't shifted to the measured gap. As a check of the size, r²SCAN's lowest structures were relaxed again in the large cell. There is no spin–orbit coupling, dispersion term or vibrational energy. Each run's spin is collinear and fixed. Open shells with no net spin were tried only on dangling bonds in a covalent crystal, or where some moments had turned over by themselves. Holes on separate anions were mostly tried only with parallel spins, so their net spin is undecided.", "known_error": "Against 60 measured levels of pairs, most of them in Si and none a deep one in an oxide, this method's HSE06 missed by 0.09 eV on average and by at most 0.42, so close levels or spins may be in the wrong order, and 14 of the 60 came out metastable or at or beyond a band's edge. Against 18 measured binding energies HSE06 missed by 0.21 eV on average and by at most 0.74, nearly always binding too strongly. Other functionals' values weren't checked against measurements. Levels in wide-gap oxides and nitrides are probably less sure, since they move with the share of exact exchange. The large cell moved about 95% of r²SCAN's levels and bindings by 0.09 eV or less, though it tends to move a layered host's further. Searching 61 defects again, with three times the random moves, found a lower state in HSE06 for 5 of them, by 0.2 to 0.5 eV, and at 7 of 183 stable charges.", "definitions": "The two parts are nearest neighbours of their kinds of site, and an interstitial lies beside its partner or on an atom beside it. A binding energy is the separate parts' energy less the pair's, so it's positive where they attract. At a fixed charge the parts share it in the cheapest way that their counted states allow, which may leave a hole (h⁺) or an electron (e⁻) to the crystal. At a given Fermi level each has its own stable charge, and electrons come and go at that level. A neutral defect is the lowest of its neutral state and its charged ones with their carriers given to the crystal, at the band's edge or self-trapped. Each charge has the lowest sites, shape and spin that were found for it, so a level may join states on unlike sites. Levels are thermodynamic. Stable charges, structures and unlabelled values are HSE06's. A level at or just beyond an edge is of a localised state, and may lie inside the real gap, above all where HSE06's is too narrow. Another functional's values are for the same charges, from its own valence band, and may lie outside its own gap. They're left out where no such state was obtained in it, or its lowest isn't counted. A state isn't counted if a carrier has over 30% of its weight spread on the far half of the atoms, so shallow, hydrogen-like levels are missing, and such a donor or acceptor shows as charged across the gap. Nor is one in which the host breaks down at an extreme charge, by joining its anions with more holes than the parts bring or by further atoms leaving their sites, though most that have a milder charge's shape do count, as do most pairs with v_O at +2. Such states weren't searched in full. A state's energy is its cell's less the perfect cell's, with its electrons exchanged at the valence band's top and no reservoir for its atoms. Its nearest atoms are in Å from its middle. An atom's moment is the spin in its share of the cell, which can be a neighbour's dangling bond's. A small v is a vacancy.", "notes_with_values_in_HSE06_unless_they_name_another_method": ["Some of these results are doubtful; see the notes after them."], "band_gap_eV": {"HSE06": 1.1, "r2SCAN": 0.77}, "binding_energies": {"at_fixed_charge": [{"reaction": "v_Ge(0) + v_Si(+1) → v_Ge–v_Si(+1)", "binding_eV": {"HSE06": 1.9, "r2SCAN": 1.78, "r2SCAN_in_the_large_cell": 1.86}}, {"reaction": "v_Ge(0) + v_Si(0) → v_Ge–v_Si(0)", "binding_eV": {"HSE06": 1.94, "r2SCAN": 1.84, "r2SCAN_in_the_large_cell": 1.92}}, {"reaction": "v_Ge(0) + v_Si(-1) → v_Ge–v_Si(-1)", "binding_eV": {"HSE06": 1.94, "r2SCAN": 1.87, "r2SCAN_in_the_large_cell": 1.89}}, {"reaction": "v_Ge(-1) + v_Si(-1) → v_Ge–v_Si(-2)", "binding_eV": {"HSE06": 1.79, "r2SCAN": 1.71, "r2SCAN_in_the_large_cell": 1.72}}, {"reaction": "v_Ge(-2) + v_Si(-1) → v_Ge–v_Si(-3)", "doubt": "Undecided, since in HSE06 it would move by -0.6 eV with the rearranged states that aren't counted.", "binding_eV": {"HSE06": 1.57, "r2SCAN": 1.52, "r2SCAN_in_the_large_cell": 1.52}}], "by_fermi_level_in_HSE06": [{"fermi_level": "the valence band's top", "reaction": "v_Ge(0) + v_Si(+1) → v_Ge–v_Si(+1)", "binding_eV": {"HSE06": 1.9}}, {"fermi_level": "mid-gap", "reaction": "v_Ge(-1) + v_Si(-1) → v_Ge–v_Si(-1) + e⁻", "doubt": "Undecided, since in HSE06 it would move by -0.3 eV with the rearranged states that aren't counted.", "binding_eV": {"HSE06": 1.91}}, {"fermi_level": "the conduction band's bottom", "reaction": "v_Ge(-3) + v_Si(-3) → v_Ge–v_Si(-3) + 3 e⁻", "doubt": "Undecided, since in HSE06 it would move by -0.5 eV with the rearranged states that aren't counted.", "binding_eV": {"HSE06": 1.21}}], "between_neutral_defects_in_HSE06": {"binding_eV": {"HSE06": 1.94}, "with_their_carriers_in_the_crystal": []}}, "stable_charges_in_HSE06": [1, 0, -1, -2, -3], "charge_transition_levels": [{"transition": "(+1/0)", "above_valence_band_eV": {"HSE06": 0.1, "r2SCAN": -0.02, "r2SCAN_in_the_large_cell": 0.01}, "below_conduction_band_in_HSE06_eV": 1.0}, {"transition": "(0/-1)", "above_valence_band_eV": {"HSE06": 0.37, "r2SCAN": 0.19, "r2SCAN_in_the_large_cell": 0.26}, "below_conduction_band_in_HSE06_eV": 0.72}, {"transition": "(-1/-2)", "above_valence_band_eV": {"HSE06": 0.67, "r2SCAN": 0.5, "r2SCAN_in_the_large_cell": 0.51}, "below_conduction_band_in_HSE06_eV": 0.43}, {"transition": "(-2/-3)", "above_valence_band_eV": {"HSE06": 1.04, "r2SCAN": 0.8, "r2SCAN_in_the_large_cell": 0.82}, "below_conduction_band_in_HSE06_eV": 0.06}], "parts_alone": {"v_Ge": {"stable_charges_in_HSE06": [0, -1, -2, -3], "charge_transition_levels": [{"transition": "(0/-1)", "above_valence_band_eV": {"HSE06": 0.52, "r2SCAN": 0.34, "r2SCAN_in_the_large_cell": 0.33}, "below_conduction_band_in_HSE06_eV": 0.57}, {"transition": "(-1/-2)", "above_valence_band_eV": {"HSE06": 0.81, "r2SCAN": 0.61, "r2SCAN_in_the_large_cell": 0.63}, "below_conduction_band_in_HSE06_eV": 0.28}, {"transition": "(-2/-3)", "above_valence_band_eV": {"HSE06": 1.03}, "below_conduction_band_in_HSE06_eV": 0.06}], "levels_at_or_just_beyond_an_edge_in_HSE06": [{"transition": "(+1/0)", "above_valence_band_eV": {"HSE06": -0.07, "r2SCAN": -0.11, "r2SCAN_in_the_large_cell": -0.06}, "below_conduction_band_in_HSE06_eV": 1.17}]}, "v_Si": {"stable_charges_in_HSE06": [1, 0, -1, -2, -3], "charge_transition_levels": [{"transition": "(+1/0)", "above_valence_band_eV": {"HSE06": 0.14, "r2SCAN": 0.04, "r2SCAN_in_the_large_cell": 0.07}, "below_conduction_band_in_HSE06_eV": 0.96}, {"transition": "(0/-1)", "above_valence_band_eV": {"HSE06": 0.37, "r2SCAN": 0.22, "r2SCAN_in_the_large_cell": 0.24}, "below_conduction_band_in_HSE06_eV": 0.73}, {"transition": "(-1/-2)", "above_valence_band_eV": {"HSE06": 0.86, "r2SCAN": 0.65, "r2SCAN_in_the_large_cell": 0.63}, "below_conduction_band_in_HSE06_eV": 0.24}, {"transition": "(-2/-3)", "above_valence_band_eV": {"HSE06": 1.04, "r2SCAN": 0.86, "r2SCAN_in_the_large_cell": 0.86}, "below_conduction_band_in_HSE06_eV": 0.06}], "levels_at_or_just_beyond_an_edge_in_HSE06": [{"transition": "(+2/+1)", "above_valence_band_eV": {"HSE06": -0.06, "r2SCAN": -0.26, "r2SCAN_in_the_large_cell": -0.21}, "below_conduction_band_in_HSE06_eV": 1.16}]}}, "states": [{"method": "HSE06, with r²SCAN's change to the finer mesh in its energy", "charge": 2, "stable_for_fermi_levels_eV": null, "net_spin_μB": 0, "structure": "A 4-fold site of Ge is empty. A 4-fold site of Si is empty. The two empty sites are 2.40 Å apart.", "energy_eV": {"HSE06": 4938.061}, "of_which_Kumagai_Oba_correction_eV": 0.046}, {"method": "HSE06, with r²SCAN's change to the finer mesh in its energy", "charge": 1, "stable_for_fermi_levels_eV": [0.0, 0.1], "net_spin_μB": 1, "structure": "A 4-fold site of Ge is empty. A 4-fold site of Si is empty. The two empty sites are 2.40 Å apart. Its largest moments, in μB, are 0.50 on Si and 0.11 on Ge.", "energy_eV": {"HSE06": 4937.792}, "of_which_Kumagai_Oba_correction_eV": -0.052, "nearest_atoms": ["Si 1.75 -2.08 -0.31", "Si -0.32 -2.08 1.75", "Ge -1.93 2.07 0.46", "Ge 0.46 2.08 -1.93", "Si 2.09 0.66 2.09", "Ge -2.14 -0.68 -2.14"], "next_state_found": {"method": "HSE06, with r²SCAN's change to the finer mesh in its energy", "higher_by_eV": {"HSE06": 0.02}, "net_spin_μB": 1, "structure": "A 4-fold site of Ge is empty. A 4-fold site of Si is empty. The two empty sites are 2.40 Å apart. Its largest moments, in μB, are 0.50 on Si."}}, {"method": "HSE06, with r²SCAN's change to the finer mesh in its energy", "charge": 0, "stable_for_fermi_levels_eV": [0.1, 0.37], "net_spin_μB": 2, "structure": "A 4-fold site of Ge is empty. A 4-fold site of Si is empty. The two empty sites are 2.40 Å apart. Its largest moments, in μB, are 0.54 on Si and 0.48 on Ge.", "energy_eV": {"HSE06": 4937.89}, "of_which_Kumagai_Oba_correction_eV": 0, "nearest_atoms": ["Si 1.72 -2.09 -0.30", "Si -0.30 -2.09 1.72", "Ge -1.81 2.09 0.39", "Ge 0.39 2.09 -1.81", "Ge -2.07 -0.66 -2.08", "Si 2.09 0.68 2.09"], "next_state_found": {"method": "HSE06, with r²SCAN's change to the finer mesh in its energy", "higher_by_eV": {"HSE06": 0.02}, "net_spin_μB": 0, "structure": "A 4-fold site of Ge is empty. A 4-fold site of Si is empty. The two empty sites are 2.40 Å apart. Its largest moments, in μB, are 0.48 on Si and -0.41 on Ge. With opposed moments it may be a broken-symmetry stand-in, in which case the true spin state and the gaps to other spins may differ."}}, {"method": "HSE06, with r²SCAN's change to the finer mesh in its energy", "charge": -1, "stable_for_fermi_levels_eV": [0.37, 0.67], "net_spin_μB": 1, "structure": "A 4-fold site of Ge is empty. A 4-fold site of Si is empty. The two empty sites are 2.40 Å apart. Its largest moments, in μB, are 0.48 on Ge.", "energy_eV": {"HSE06": 4938.263}, "of_which_Kumagai_Oba_correction_eV": 0.207, "nearest_atoms": ["Si 1.72 0.03 -1.69", "Ge -2.05 0.37 1.82", "Si 2.14 1.75 0.39", "Si -0.41 1.78 -2.10", "Ge -2.09 -1.83 -0.43", "Ge 0.66 -2.07 2.10"], "next_state_found": {"method": "HSE06, with r²SCAN's change to the finer mesh in its energy", "higher_by_eV": {"HSE06": 0.03}, "net_spin_μB": 1, "structure": "A 4-fold site of Ge is empty. A 4-fold site of Si is empty. The two empty sites are 2.40 Å apart. Its largest moments, in μB, are -0.47 on Si, 0.31 on Ge, 0.30 on Ge and 0.30 on Ge. With opposed moments it may be a broken-symmetry stand-in, in which case the true spin state and the gaps to other spins may differ."}}, {"method": "HSE06, with r²SCAN's change to the finer mesh in its energy", "charge": -2, "stable_for_fermi_levels_eV": [0.67, 1.04], "net_spin_μB": 2, "structure": "A 4-fold site of Ge is empty. A 4-fold site of Si is empty. The two empty sites are 2.40 Å apart. Its largest moments, in μB, are 0.35 on Ge, 0.32 on Ge and 0.26 on Ge.", "energy_eV": {"HSE06": 4938.929}, "of_which_Kumagai_Oba_correction_eV": 0.582, "nearest_atoms": ["Si 1.70 0.00 -1.69", "Si 2.11 1.75 0.41", "Si -0.42 1.77 -2.09", "Ge -1.93 0.43 1.93", "Ge -1.99 -1.94 -0.51", "Ge 0.53 -1.95 2.00"], "next_state_found": {"method": "HSE06, with r²SCAN's change to the finer mesh in its energy", "higher_by_eV": {"HSE06": 0.04}, "net_spin_μB": 0, "structure": "A 4-fold site of Ge is empty. A 4-fold site of Si is empty. The two empty sites are 2.40 Å apart. Its largest moments, in μB, are -0.35 on Ge and 0.30 on Ge. With opposed moments it may be a broken-symmetry stand-in, in which case the true spin state and the gaps to other spins may differ."}}, {"method": "HSE06, with r²SCAN's change to the finer mesh in its energy", "charge": -3, "stable_for_fermi_levels_eV": [1.04, 1.1], "net_spin_μB": 1, "structure": "A 4-fold site of Ge is empty. A 4-fold site of Si is empty. The two empty sites are 2.40 Å apart. Its largest moments, in μB, are 0.26 on Ge and 0.13 on Ge.", "energy_eV": {"HSE06": 4939.968}, "of_which_Kumagai_Oba_correction_eV": 1.124, "nearest_atoms": ["Si 1.73 1.66 0.03", "Ge -1.96 -1.82 -0.41", "Ge 0.47 -1.86 1.87", "Si -0.44 2.06 -1.77", "Si 2.11 -0.41 -1.74", "Ge -2.00 0.47 1.86"], "next_state_found": {"method": "HSE06, with r²SCAN's change to the finer mesh in its energy", "higher_by_eV": {"HSE06": 0.04}, "net_spin_μB": 1, "structure": "A 4-fold site of Ge is empty. A 4-fold site of Si is empty. The two empty sites are 2.40 Å apart. Its largest moments, in μB, are 0.32 on Si, 0.27 on Si, 0.27 on Si, -0.15 on Ge and -0.15 on Ge."}}, {"method": "HSE06, with r²SCAN's change to the finer mesh in its energy", "charge": -4, "stable_for_fermi_levels_eV": null, "net_spin_μB": 0, "structure": "A 4-fold site of Ge is empty. A 4-fold site of Si is empty. The two empty sites are 2.40 Å apart.", "energy_eV": {"HSE06": 4941.253}, "of_which_Kumagai_Oba_correction_eV": 1.834}, {"method": "HSE06, with r²SCAN's change to the finer mesh in its energy", "charge": -5, "stable_for_fermi_levels_eV": null, "net_spin_μB": 1, "structure": "A 4-fold site of Ge is empty. A 4-fold site of Si is empty. The two empty sites are 2.40 Å apart. Its largest moments, in μB, are 0.18 on Si and 0.18 on Si.", "energy_eV": {"HSE06": 4942.819}, "of_which_Kumagai_Oba_correction_eV": 2.7}], "search": {"charges_tried": [-6, -5, -4, -3, -2, -1, 0, 1, 2, 3, 4], "r2SCAN_relaxations_in_the_small_cell": 484, "r2SCAN_relaxations_in_the_main_cell": 93, "HSE06_relaxations": 31}, "host_crystal": {"lattice": "relaxed in r²SCAN", "primitive_cell_Å": ["2.7725 -2.7725 0.0000", "-2.7725 0.0000 -2.7724", "2.7725 2.7725 0.0000"], "atoms_Å": ["Ge 2.7725 2.7725 0.0000", "Si 1.3863 -1.3863 -1.3862"], "static_permittivity_in_r2SCAN_xx_yy_zz": [13.0, 13.0, 13.0], "supercells": {"small": {"atoms": 64, "nearest_image_Å": 11.1}, "main": {"atoms": 216, "nearest_image_Å": 16.6, "matrix": [[3, 6, 3], [3, 0, 3], [3, 0, -3]], "k_point": [0.23, -0.23, -0.25]}, "large": {"atoms": 512, "nearest_image_Å": 22.2}}}, "notes_on_the_results": {"notes_with_values_in_HSE06_unless_they_name_another_method": ["v_Ge–v_Si(0) is metastable: in r²SCAN the same atoms are 0.28 eV lower as another defect, which isn't counted and wasn't itself searched. There: One Ge lies 0.30 Å from a 4-fold site of Si, with 1 Si at 2.43 Å and 2 Ge at 2.48 Å. One Si lies on a 4-fold site of Ge, with 3 Si at 2.36 Å and 1 Ge at 2.43 Å. A 4-fold site of Ge is empty, 2.11 Å from the Ge and 3.91 Å from the Si. A 4-fold site of Si is empty, 3.73 Å from the Ge and 6.03 Å from the Si. The two empty sites are 2.40 Å apart. Those two atoms are 2.43 Å apart.", "v_Ge–v_Si(0) has another spin within 0.1 eV, so its spin is undecided.", "v_Ge–v_Si(-1) has another spin within 0.1 eV, so its spin is undecided.", "v_Ge–v_Si(-2) has another spin within 0.1 eV, so its spin is undecided.", "In r²SCAN, at some Fermi levels, the atoms of v_Ge–v_Si are lower as another defect of charge 0, which isn't counted. There: One Ge lies 0.30 Å from a 4-fold site of Si, with 1 Si at 2.43 Å and 2 Ge at 2.48 Å. One Si lies on a 4-fold site of Ge, with 3 Si at 2.36 Å and 1 Ge at 2.43 Å. A 4-fold site of Ge is empty, 2.11 Å from the Ge and 3.91 Å from the Si. A 4-fold site of Si is empty, 3.73 Å from the Ge and 6.03 Å from the Si. The two empty sites are 2.40 Å apart. Those two atoms are 2.43 Å apart.", "v_Ge(+1) is metastable: in r²SCAN the same atoms are 0.64 eV lower as another defect, which isn't counted and wasn't itself searched. There: One Si lies on a 4-fold site of Ge, with 3 Si at 2.35 Å. A 4-fold site of Si is empty, 2.45 Å from the Si. Its largest moments, in μB, are 0.56 on Si.", "v_Ge(0) is metastable: in r²SCAN the same atoms are 0.52 eV lower as another defect, which isn't counted and wasn't itself searched. There: One Si lies on a 4-fold site of Ge, with 3 Si at 2.36 to 2.41 Å. A 4-fold site of Si is empty, 2.23 Å from the Si.", "v_Ge(-1) is metastable: in r²SCAN the same atoms are 0.57 eV lower as another defect, which isn't counted and wasn't itself searched. There: One Si lies on a 4-fold site of Ge, with 3 Si at 2.35 to 2.37 Å. A 4-fold site of Si is empty, 2.33 Å from the Si. Its largest moments, in μB, are 0.43 on Si, 0.31 on Ge and -0.29 on Ge.", "v_Ge(-1) has another spin within 0.1 eV, so its spin is undecided.", "v_Ge(-2) is metastable: in r²SCAN the same atoms are 0.67 eV lower as another defect, which isn't counted and wasn't itself searched. There: One Si lies on a 4-fold site of Ge, with 3 Si at 2.36 Å. A 4-fold site of Si is empty, 2.29 Å from the Si. Its largest moments, in μB, are 0.44 on Si, 0.25 on Ge and 0.25 on Ge.", "v_Ge(-2) is metastable: in HSE06 the same atoms are 0.58 eV lower as another defect, which isn't counted and wasn't itself searched. There: One Si lies 0.77 Å from a 4-fold site of Ge, with 3 Si at 2.47 to 2.51 Å and 3 Ge at 2.91 to 3.02 Å. A 4-fold site of Si is empty, 1.63 Å from the Si.", "v_Ge(-3) is metastable: in r²SCAN the same atoms are 1.57 eV lower as another defect, which isn't counted and wasn't itself searched. There: One Si lies on a 4-fold site of Ge, with 3 Si at 2.36 to 2.37 Å. A 4-fold site of Si is empty, 2.21 Å from the Si. Its largest moments, in μB, are 0.39 on Si.", "v_Si(0) has another spin within 0.1 eV, so its spin is undecided.", "v_Si(-2) has another spin within 0.1 eV, so its spin is undecided."]}, "run_times": ["search of many r²SCAN relaxations, four at a time, in the small cell, 18 runs (62 to 63 atoms): 130 to 2,066 s each on 16 vCPUs (AMD EPYC).", "r²SCAN relaxation, in the main cell, 95 runs: 5 to 29 s each on one H100.", "HSE06 band edges, in the primitive cell (2 atoms): 12 s on 32 vCPUs (AMD EPYC).", "r²SCAN band edges, in the primitive cell, 2 runs (2 atoms): 7 to 19 s each on 32 vCPUs (AMD EPYC).", "HSE06 relaxation, in the main cell, 32 runs: 10 to 1,987 s each on one H100.", "r²SCAN single point, in the main cell on 2×2×2 k-points, 42 runs: 7 to 15 s each on one H100.", "r²SCAN single point, in the main cell, 19 runs: 4 to 7 s each on one H100.", "r²SCAN relaxation, in the large cell, 8 runs: 13 to 36 s each on one H100."]}